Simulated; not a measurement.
{"formula": "Na4HgF7", "space_group": "Cm", "property": "band gap", "method": {"name": "HSE06, without phonons or spin–orbit coupling", "program": "dft", "known_error": "In our tests HSE06 and r²SCAN disagreed on which magnets are half-metals, as on Co₂MnSi and Co₂FeSi, and we have no test of one spin's gap against measurement."}, "notes": ["HSE06 exaggerates a metal's splitting of the spins, and can make a half-metal of one that really has no such gap, or no moments.", "The calculation keeps the crystal's symmetry, so it could miss a gap that needs orbitals or charges to order, or atoms to pair.", "The remaining notes are on the crystal's structure and ground state.", "Without a U, r²SCAN can turn an insulating oxide or halide with moments into a metal.", "r²SCAN can give a metal moments that are too large, or that the real one lacks, and can choose the wrong order."], "structure": {"cell": {"a": 10.986, "b": 3.28, "c": 9.543, "beta": 107.88}, "sites": [["Na", "2a", 0, 0, 0], ["Na", "2a", 0.1167, 0, 0.397], ["Na", "2a", 0.3064, 0, 0.1535], ["Na", "2a", 0.7038, 0, 0.8313], ["Hg", "2a", 0.9004, 0, 0.5717], ["F", "2a", 0.043, 0, 0.7723], ["F", "2a", 0.2732, 0, 0.6222], ["F", "2a", 0.3449, 0, 0.9289], ["F", "2a", 0.5217, 0, 0.5057], ["F", "2a", 0.6551, 0, 0.0516], ["F", "2a", 0.7578, 0, 0.3682], ["F", "2a", 0.9521, 0, 0.2094]], "relaxed_in": "r²SCAN", "starting_structure": "a calculated one from the Alexandria database"}, "values": {"band_gap_eV": 0.0, "gap_of_one_spin_eV": 4.51, "sizes_of_the_largest_moments_within_atomic_spheres_μB": {"Hg": 0.23, "F": 0.18}}, "ground_state": {"method": "r²SCAN", "program": "dft", "energy_above_hull_meV_per_atom": 98, "band_gap_eV": 0.0, "band_gap_with_spin_orbit_eV": 0.0, "magnetic_order": "ferromagnetic"}, "notes_on_the_results": {"notes": ["It is a half-metal in HSE06: the majority spin has a gap of 4.51 eV, with the Fermi level about 0.5 eV above the gap's lower edge.", "In r²SCAN it is a half-metal too.", "The remaining notes are on the crystal's structure and ground state.", "The ground state's Fermi level lies about 0.2 eV below a gap of about 3.3 eV, with 1 hole between them for every 12 atoms."]}, "run_times": {"this_property": ["HSE06 single point with band energies (12 atoms, 135 k-points, bands at 14 k-points, spin-polarised): 2.1 min on 16 vCPUs (Intel Xeon)."]}}